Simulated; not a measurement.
{"formula": "As2O2Cl6", "space_group": "P2_1/c", "property": "phonon spectrum", "method": {"name": "harmonic phonons by finite displacements in r²SCAN+rVV10", "program": "The DFT code for the forces and phonopy 4.13 for the interpolation, with our own scripts for the force constants and sums", "known_error": "In our tests of r²SCAN on insulators without moments, the highest optical frequency at Γ, without any longitudinal shift, was typically 1.3% from the measured one (91 crystals) and the entropy at 298 K 1.2% (62), with nine in ten within about 6 and 4%, but one soft polar mode was 30% too low."}, "notes": ["The force constants are from frozen waves at 8 distinct wavevectors, on a superlattice that is at least 12 Å across.", "The LO–TO splitting is from Born charges and ε∞ found by perturbation theory with r²SCAN.", "The sums over the modes are given whether or not the crystal survives to each temperature, and leave out anharmonicity and thermal expansion.", "The low modes, which move whole molecules or free atoms against one another, weren't tested against measurement.", "An instability between the calculated wavevectors could be missed, as could a weak one to a uniform strain.", "The Debye temperature is that of a Debye spectrum with the same mean frequency, and can lie far from the usual one, which rests on the sound waves.", "The dispersion's lines are in the reciprocal axes of the conventional cell, and run from Γ up to the wave that doubles the primitive cell. A point with * is interpolated, which is least sure for the lowest branches, and can make a real mode imaginary. At ζ = 0 the longitudinal modes have their shift for that direction.", "Wavevectors q are in the reciprocal axes of the conventional cell.", "The remaining notes are on the crystal's structure and ground state.", "In a crystal of molecules, the gap in r²SCAN+rVV10 was typically 35 to 45% narrower than by G₀W₀ in our tests."], "caution": "Some of these results are doubtful; see the notes after them.", "values": {"has_imaginary_modes": false, "highest_frequency_cm-1": 784, "optical_frequencies_at_gamma_cm-1": [32, 43, 46, 47, 51, 53, 54, 58, 60, 64, 76, 82, 91, 107, 108, 109, 110, 118, 122, 149, 152, 155, 157, 186, 189, 196, 198, 198, 199, 208, 211, 237, 238, 287, 293, 340, 340, 343, 344, 352, 360, 372, 374, 414, 415, 427, 429, 429, 463, 521, 525, 574, 574, 747, 747, 783, 784], "frequencies_at_zone_boundary_cm-1": {"q = (1/2, 0, 0)": [24, 25, 40, 41, 42, 44, 48, 50, 52, 55, 59, 62, 63, 65, 75, 81, 103, 105, 112, 112, 125, 131, 151, 152, 152, 157, 183, 185, 197, 198, 198, 200, 214, 218, 239, 241, 286, 290, 341, 342, 346, 349, 349, 352, 374, 389, 415, 415, 431, 431, 440, 448, 530, 539, 572, 573, 749, 768, 783, 783], "q = (0, 0, 1/2)": [24, 24, 31, 31, 44, 44, 47, 47, 50, 50, 54, 54, 69, 69, 88, 88, 108, 108, 109, 109, 120, 120, 150, 150, 156, 156, 187, 187, 197, 197, 200, 200, 209, 209, 238, 238, 290, 290, 341, 341, 345, 345, 356, 356, 372, 372, 416, 416, 427, 427, 462, 462, 523, 523, 574, 574, 747, 747, 783, 783], "q = (1/2, 0, 1/2)": [29, 29, 37, 37, 42, 42, 46, 46, 49, 49, 62, 62, 70, 70, 78, 78, 104, 104, 112, 112, 127, 127, 151, 151, 155, 155, 184, 184, 197, 197, 198, 198, 217, 217, 240, 240, 288, 288, 341, 341, 346, 346, 353, 353, 381, 381, 414, 414, 430, 430, 445, 445, 536, 536, 572, 572, 760, 760, 783, 783], "q = (0, 1/2, 1/2)": [33, 33, 39, 39, 43, 43, 54, 54, 59, 59, 60, 60, 63, 63, 87, 87, 108, 108, 109, 109, 121, 121, 148, 148, 152, 152, 188, 188, 199, 199, 199, 199, 209, 209, 238, 238, 288, 288, 342, 342, 352, 352, 361, 361, 372, 372, 414, 414, 427, 427, 444, 444, 540, 540, 574, 574, 746, 746, 784, 784], "q = (1/2, 1/2, 1/2)": [37, 37, 43, 43, 49, 49, 54, 54, 54, 54, 59, 59, 61, 61, 76, 76, 105, 105, 110, 110, 128, 128, 149, 149, 154, 154, 185, 185, 198, 198, 200, 200, 212, 212, 239, 239, 290, 290, 340, 340, 344, 344, 369, 369, 379, 379, 413, 413, 433, 433, 436, 436, 533, 533, 575, 575, 751, 751, 783, 783], "q = (1/2, 1/2, 0)": [38, 38, 42, 42, 47, 47, 49, 49, 52, 52, 62, 62, 67, 67, 76, 76, 103, 103, 111, 111, 128, 128, 148, 148, 154, 154, 185, 185, 196, 196, 201, 201, 212, 212, 240, 240, 290, 290, 342, 342, 343, 343, 368, 368, 380, 380, 413, 413, 431, 431, 438, 438, 534, 534, 575, 575, 750, 750, 784, 784], "q = (0, 1/2, 0)": [39, 39, 42, 42, 46, 46, 47, 47, 51, 51, 58, 58, 68, 68, 87, 87, 107, 107, 110, 110, 120, 120, 148, 148, 152, 152, 187, 187, 198, 198, 201, 201, 209, 209, 238, 238, 288, 288, 343, 343, 351, 351, 364, 364, 373, 373, 414, 414, 426, 426, 444, 444, 541, 541, 574, 574, 746, 746, 784, 784]}, "dispersion_cm-1": {"(ζ, 0, 0)": {"ζ = 0": [0, 0, 0, 32, 43, 46, 47, 51, 53, 54, 58, 60, 64, 76, 83, 91, 107, 108, 109, 110, 118, 122, 150, 152, 155, 157, 186, 189, 196, 198, 198, 199, 211, 217, 237, 238, 287, 293, 340, 342, 343, 346, 352, 360, 372, 388, 414, 415, 427, 429, 434, 463, 525, 538, 574, 574, 747, 768, 783, 784], "ζ = 1/4*": [16, 17, 32, 36, 43, 46, 46, 51, 52, 55, 57, 59, 61, 74, 76, 86, 105, 106, 111, 111, 122, 127, 150, 152, 155, 155, 184, 187, 196, 198, 198, 200, 213, 218, 238, 239, 287, 292, 341, 342, 344, 346, 350, 357, 373, 388, 415, 415, 428, 432, 433, 458, 527, 538, 573, 573, 748, 768, 783, 783], "ζ = 1/2": [24, 25, 40, 41, 42, 44, 48, 50, 52, 55, 59, 62, 63, 65, 75, 81, 103, 105, 112, 112, 125, 131, 151, 152, 152, 157, 183, 185, 197, 198, 198, 200, 214, 218, 239, 241, 286, 290, 341, 342, 346, 349, 349, 352, 374, 389, 415, 415, 431, 431, 440, 448, 530, 539, 572, 573, 749, 768, 783, 783]}, "(0, ζ, 0)": {"ζ = 0": [0, 0, 0, 32, 43, 46, 47, 51, 53, 54, 58, 60, 64, 76, 82, 91, 107, 108, 109, 110, 118, 122, 149, 154, 155, 157, 186, 189, 196, 198, 198, 199, 208, 214, 237, 238, 287, 293, 340, 342, 344, 352, 360, 362, 372, 374, 414, 415, 427, 429, 429, 463, 521, 551, 574, 574, 747, 750, 783, 784], "ζ = 1/4*": [18, 25, 31, 38, 42, 45, 49, 51, 52, 53, 59, 61, 64, 73, 84, 89, 105, 109, 109, 109, 119, 122, 148, 151, 154, 155, 186, 189, 197, 198, 199, 200, 208, 212, 237, 238, 287, 291, 342, 342, 347, 352, 362, 363, 372, 374, 414, 415, 427, 427, 433, 457, 529, 549, 574, 574, 746, 748, 783, 784], "ζ = 1/2": [39, 39, 42, 42, 46, 46, 47, 47, 51, 51, 58, 58, 68, 68, 87, 87, 107, 107, 110, 110, 120, 120, 148, 148, 152, 152, 187, 187, 198, 198, 201, 201, 209, 209, 238, 238, 288, 288, 343, 343, 351, 351, 364, 364, 373, 373, 414, 414, 426, 426, 444, 444, 541, 541, 574, 574, 746, 746, 784, 784]}, "(0, 0, ζ)": {"ζ = 0": [0, 0, 0, 32, 43, 46, 47, 51, 53, 54, 58, 60, 64, 76, 83, 91, 107, 108, 109, 110, 118, 122, 149, 152, 155, 157, 186, 189, 196, 198, 199, 201, 208, 211, 237, 238, 287, 293, 340, 341, 343, 348, 352, 360, 372, 374, 414, 415, 427, 429, 461, 463, 521, 525, 574, 574, 747, 747, 783, 784], "ζ = 1/4*": [13, 16, 24, 30, 42, 44, 47, 50, 50, 56, 57, 58, 62, 75, 85, 90, 107, 108, 109, 109, 119, 122, 149, 151, 156, 156, 186, 189, 196, 198, 198, 200, 208, 211, 237, 238, 288, 292, 340, 341, 343, 347, 353, 358, 372, 373, 415, 416, 427, 428, 461, 463, 522, 524, 574, 574, 747, 747, 783, 784], "ζ = 1/2": [24, 24, 31, 31, 44, 44, 47, 47, 50, 50, 54, 54, 69, 69, 88, 88, 108, 108, 109, 109, 120, 120, 150, 150, 156, 156, 187, 187, 197, 197, 200, 200, 209, 209, 238, 238, 290, 290, 341, 341, 345, 345, 356, 356, 372, 372, 416, 416, 427, 427, 462, 462, 523, 523, 574, 574, 747, 747, 783, 783]}}, "density_of_states": {"bin_width_cm-1": 40, "percent_of_modes": [6, 19, 9, 10, 9, 7, 0, 3, 8, 5, 8, 2, 0, 3, 3, 0, 0, 0, 3, 4]}, "mean_frequency_cm-1": 258, "mean_frequency_by_element_cm-1": {"As": 263, "O": 481, "Cl": 182}, "debye_temperature_of_the_mean_frequency_K": 495, "widest_gap_cm-1": 170, "branch_groups": [{"branches": 16, "range_cm-1": [0, 91], "kinetic_energy_percent": {"Cl": 74, "As": 20}}, {"branches": 6, "range_cm-1": [102, 131], "kinetic_energy_percent": {"Cl": 86, "O": 10}}, {"branches": 4, "range_cm-1": [147, 157], "kinetic_energy_percent": {"Cl": 68, "As": 28}}, {"branches": 2, "range_cm-1": [183, 189], "kinetic_energy_percent": {"Cl": 80, "As": 20}}, {"branches": 4, "range_cm-1": [196, 201], "kinetic_energy_percent": {"Cl": 81, "As": 18}}, {"branches": 2, "range_cm-1": [208, 219], "kinetic_energy_percent": {"Cl": 71, "As": 27}}, {"branches": 2, "range_cm-1": [237, 241], "kinetic_energy_percent": {"O": 62, "Cl": 33}}, {"branches": 2, "range_cm-1": [286, 293], "kinetic_energy_percent": {"Cl": 58, "As": 37}}, {"branches": 8, "range_cm-1": [340, 390], "kinetic_energy_percent": {"Cl": 61, "O": 21, "As": 18}}, {"branches": 2, "range_cm-1": [412, 416], "kinetic_energy_percent": {"Cl": 47, "As": 42, "O": 11}}, {"branches": 4, "range_cm-1": [425, 463], "kinetic_energy_percent": {"Cl": 54, "As": 42}}, {"branches": 2, "range_cm-1": [521, 551], "kinetic_energy_percent": {"O": 81, "As": 15}}, {"branches": 2, "range_cm-1": [572, 576], "kinetic_energy_percent": {"O": 87, "As": 10}}, {"branches": 2, "range_cm-1": [746, 773], "kinetic_energy_percent": {"O": 82, "As": 17}}, {"branches": 2, "range_cm-1": [783, 784], "kinetic_energy_percent": {"O": 93}}], "zero_point_energy_meV_per_atom": 48.0, "vibrational_free_energy_meV_per_atom": {"50 K": 47, "100 K": 42, "200 K": 24, "298 K": -4, "600 K": -128, "1000 K": -350}, "vibrational_entropy_J_per_K_mol_atoms": {"50 K": 5.5, "100 K": 12.4, "200 K": 23.1, "298 K": 31.0, "600 K": 46.8, "1000 K": 59.2}, "isochoric_heat_capacity_J_per_K_mol_atoms": {"50 K": 7.4, "100 K": 12.6, "200 K": 18.4, "298 K": 21.1, "600 K": 23.8, "1000 K": 24.5}, "isochoric_specific_heat_at_298_K_J_per_g_K": 0.534, "mean_on_site_force_constant_N_per_m": {"As": 462, "O": 272, "Cl": 105}, "rms_displacement_along_one_axis_at_298_K_Å": {"As": 0.141, "O": 0.158, "Cl": 0.195}, "rms_displacement_along_one_axis_at_0_K_Å": {"As": 0.045, "O": 0.065, "Cl": 0.07}, "rms_displacement_by_axis_at_298_K_Å": {"As": {"a": 0.131, "b": 0.148, "c": 0.141}, "O": {"a": 0.143, "b": 0.14, "c": 0.177}, "Cl": {"a": 0.189, "b": 0.201, "c": 0.198}}}, "structure": {"cell": {"a": 8.041, "b": 6.065, "c": 10.181, "beta": 112.21}, "sites": [["As", "4e", 0.1602, 0.0597, 0.4884], ["O", "4e", 0.0211, 0.6925, 0.9938], ["Cl", "4e", 0.1552, 0.5407, 0.7866], ["Cl", "4e", 0.2963, 0.1242, 0.9901], ["Cl", "4e", 0.3819, 0.5724, 0.1625]], "relaxed_in": "r²SCAN+rVV10", "starting_structure": "a calculated one from the Materials Project"}, "ground_state": {"method": "r²SCAN+rVV10", "program": "dft", "energy_above_hull_meV_per_atom": 0, "magnetic_order": "none"}, "notes_on_the_results": {"notes": ["The optical frequencies at Γ are without the shift of the longitudinal modes, which takes none above the highest.", "The zone's boundary is listed only where a wave doubles the cell. The softest mode there has 60% of its kinetic energy on Cl and 33% on As, and moves the atoms mostly along b. Cl moves furthest.", "The displacements are rough, since they rest on long waves that slide layers, chains or molecules past one another.", "The remaining notes are on the crystal's structure and ground state.", "Learned potentials relaxed some other structures of this formula and put them higher, and DFT didn't calculate them, so one may still be lower."]}, "run_times": {"this_property": ["r²SCAN+rVV10 single point, 139 runs: from 11 s (20 atoms, 64 k-points) to 80 s (40 atoms, 32 k-points) on 16 vCPUs, summing to 92 min.", "r²SCAN DFPT permittivity and Born charges with their ground state (20 atoms, 24 k-points, further k-points of its own for the field's response): 18 s on 16 vCPUs (Intel Xeon).", "phonopy, phonon spectrum and thermal properties from given force constants (20 atoms): 5 s on 4 vCPUs (AMD EPYC).", "phonopy, phonon density of states from given force constants (20 atoms): 3 s on 4 vCPUs (AMD EPYC).", "phonopy, phonon dispersion from given force constants (20 atoms): 2 s on 4 vCPUs (AMD EPYC).", "Together these used 25 vCPU-hours."]}}